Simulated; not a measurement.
{"formula": "CaSc2O4", "space_group": "Cmcm", "property": "point defect", "of": {"defect": "Fe on Sc's site"}, "method": {"name": "r²SCAN supercell at one k-point, searched from several starting structures in PBEsol, relaxed in VASP, given its energies by single points in our DFT code, corrected for its size, and set against HSE06's band edges", "program": "VASP 6.6.1 for the supercells' structures, with our DFT code for their energies, our DFT code for the band edges and the permittivity, and pydefect 0.10.1 for the correction", "known_error": "Twenty-nine levels of Ti to Cu, nearly all in tetrahedral semiconductors, were 0.2 eV from measured ones on average, but both in gaps of over 3.5 eV were 0.8 too high; formation energies were 0.5 eV off for Schottky and Frenkel pairs, nearly all in halides, and a like calculation of neutral oxygen vacancies was 0.8 eV off. All those tests but the oxygen vacancies' had VASP's energies for the supercells, and not our DFT code's. The cells weren't relaxed again in our DFT code, which would usually change the energies only slightly. A capture's relaxation and emission peak are more sensitive to that."}, "notes": ["Charges from +3 to −3 were calculated, in a supercell of 98 atoms whose images lie 10.3 Å apart. There, at one mean-value k-point, away from Γ, VASP relaxed 37 defect structures with PBEsol, and then, with r²SCAN, the best at each charge that the defect held. A relaxation stops, often at its first step in the second functional, once it is predicted to gain under 4 meV more in the first or 8 meV in the second, and that gain is counted. One that runs out of steps may have up to 50 meV left. The size correction (after Kumagai and Oba) uses a static permittivity of 18 to 23 by axis.", "The remaining notes are on the crystal's structure and ground state.", "The gap in r²SCAN is typically 20 to 30% too narrow, by our tests."], "caution": "Some of these results are doubtful; see the notes after them.", "values": {"host_band_gap_eV": 4.49, "stable_charges": [2, 1, 0, -1], "transition_levels": [{"charges": "+2/+1", "above_valence_band_eV": 0.96, "below_conduction_band_eV": 3.52}, {"charges": "+1/0", "above_valence_band_eV": 1.42, "below_conduction_band_eV": 3.07}, {"charges": "0/-1", "above_valence_band_eV": 3.06, "below_conduction_band_eV": 1.42}], "formation_energy_with_fermi_level_at_valence_band_top_eV": {"+2": -1.96, "+1": -1.0, "0": 0.42, "-1": 3.48}, "formation_energy_with_fermi_level_in_mid_gap_eV": 0.42, "growth_for_these_energies": {"favours_the_defect": "most", "chemical_potentials_from_elements_at_0_K_eV": {"Fe": -2.81, "Sc": -7.99}, "in_equilibrium_with": ["solid Sc₂O₃ from the Materials Project", "solid Ca₂Fe₂O₅ from the Materials Project"]}, "unpaired_electrons": {"+2": 3, "+1": 4, "0": 5, "-1": 4}, "capture_of_a_carrier": {"charge_before": -1, "captures": "hole", "zero_phonon_line_eV": 3.06, "relaxation_energy_eV": 0.99, "mean_phonon_energy_meV": 62, "huang_rhys_factor": 16.0, "classical_barrier_to_nonradiative_capture_eV": 1.08, "emission_peak_if_radiative_eV": 2.07, "emission_width_at_300_K_eV": 0.64}}, "structure": {"cell": {"a": 3.111, "b": 10.277, "c": 10.363}, "sites": [["Ca", "4c", 0, 0.1121, 0.25], ["Sc", "8f", 0, 0.3663, 0.0724], ["O", "4a", 0, 0, 0], ["O", "4c", 0, 0.4505, 0.25], ["O", "8f", 0, 0.2657, 0.61]], "relaxed_in": "r²SCAN", "starting_structure": "a calculated one from the Alexandria database"}, "ground_state": {"method": "r²SCAN", "program": "our DFT code", "energy_above_hull_meV_per_atom": 16, "magnetic_order": "none"}, "notes_on_the_results": {"notes": ["Aligned by the mean electrostatic potential, HSE06's valence-band top lies 0.70 eV below r²SCAN's, and its conduction-band bottom 0.46 eV above r²SCAN's, whose gap is 3.32 eV with the supercell's settings. Unless it is said below, a deep level stays put while those edges move, so its depth changes by that edge's shift.", "The formation energies and levels are from single points in our DFT code with r²SCAN, at the same k-point, on the structures that VASP relaxed: the perfect cell's and the defect's at charges of +3, +2, +1, 0 and −1. The elements' energies are our DFT code's too, as the chemical potentials are. The structures, the spins, the orbitals that decide which states count and the relaxation that follows a capture are VASP's. So are r²SCAN's own gap and band edges above, and the energy by which the perfect crystal traps a carrier, which therefore compares only roughly with the energies here. Any other structure's energy is VASP's, plus the two codes' difference at the nearest of those charges.", "At a charge of −1, with four unpaired electrons and 90% of the atoms' spin on one Fe, it has 6 O at 1.95 to 2.29 Å, where Sc had 6 O at 2.03 to 2.21 Å. At a charge of 0, with five unpaired electrons and 84% of the atoms' spin on one Fe, it has 6 O at 1.92 to 2.28 Å, where Sc had 6 O at 2.03 to 2.21 Å. At a charge of +1, with four unpaired electrons and 85% of the atoms' spin on one Fe, it has 6 O at 1.79 to 2.30 Å, where Sc had 6 O at 2.03 to 2.21 Å. At a charge of +2, with three unpaired electrons and 86% of the atoms' spin on one Fe, it has 6 O at 1.80 to 2.04 Å, where Sc had 6 O at 2.03 to 2.21 Å.", "At a charge of −1 the defect can capture a hole from the valence-band top, which frees 3.06 eV. The atoms then move, by 1.6 amu^½ Å in mass-weighted distance, and give 0.99 eV to phonons, so the emission peaks at 2.07 eV. Of that relaxation, 0.35 eV is the correction for the cell's size, mostly for the ions' polarisation beyond it. The motion and its forces are only those within the cell. By the forces that set off that motion, the phonons' mean energy is 62 meV, and so the Huang–Rhys factor is 16. That makes the band 0.58 eV wide at half its height in the cold, and 0.64 eV at 300 K. The two states' parabolas cross 1.1 eV up, which is the classical barrier to capture without light. Any error in HSE06's gap passes into these energies. Stiff modes rule the phonons' mean energy, so the Huang–Rhys factor is a lower bound. This isn't the light of a transition within Fe's own d or f shells, which wasn't calculated. The hole is taken from its band's edge, though by this method it first traps itself in this crystal, by 0.48 eV, which would lower the zero-phonon line by as much. In our tests in GaN, this method's emission peaks were 0.15 to 0.9 eV too low.", "At a charge of +3 at least one starting structure didn't settle, or rearranged the whole cell, and is left out. Where Fe has a partly filled d or f shell, its levels are less sure, since r²SCAN misplaces such a shell.", "With the Fermi level at the valence-band top, the formation energy is −0.42 eV at a charge of +3. By these runs that charge is never stable, and in a larger cell the defect may not keep it.", "O₂ is taken as no richer than at 1000 K and 1 bar, and all else is at 0 K. With the Fermi level less than 1.00 eV above the valence-band top, or less than 1.00 eV below the conduction-band bottom, its energy is below zero, so it would form until it had pushed the Fermi level back.", "Only the nearest neighbours are listed, so longer bonds may be left out. HSE06 often makes so wide a gap too narrow, by a few tenths of an eV or, in the widest, by over 2 eV, so levels may lie further from one edge or both than is given, and one just inside the true gap may be missed. The edges' error also passes into the formation energies of charged states, and of those with a shallow or localised carrier.", "The remaining notes are on the crystal's structure and ground state.", "The crystal lies 16 meV per atom above another structure of this formula, a measured one (COD 1528585) in space group Pnma."]}, "run_times": {"this_property": ["Our DFT code, r²SCAN single point (14 atoms, 80 k-points): 13 s on 4 vCPUs (AMD EPYC).", "Our DFT code, HSE06 single point (14 atoms, 48 k-points): 42 s on 16 vCPUs (AMD EPYC).", "Our DFT code, r²SCAN single point with band energies (14 atoms, 108 k-points, bands at 4 k-points): 12 s on 4 vCPUs (AMD EPYC).", "Our DFT code, r²SCAN DFPT Γ-point phonons, permittivity and Born charges with their ground state (14 atoms, 80 k-points, further k-points of its own for the field's response): 26 s on 16 vCPUs (AMD EPYC).", "pydefect, finite-size charge corrections, 40 runs: 2 to 3 s each on 4 vCPUs, summing to 94 s.", "Our DFT code, r²SCAN single point, 6 runs (98 atoms, 1 k-point): from 50 s to 1.9 min (spin-polarised, charged cell) on 4 vCPUs (Intel Xeon), summing to 8.0 min.", "Its runs, timed or not, include those on the perfect crystal, and any on an element, but not those behind its hull of competing phases."]}}